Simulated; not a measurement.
{"formula": "Ca3Ni7Cu2", "space_group": "R-3m", "property": "plasma frequency and Fermi velocity", "method": {"name": "r²SCAN", "program": "The DFT code and BoltzTraP2 26.3.1", "known_error": "In our tests on 28 metals, its plasma frequencies missed the measured ones by 13% in the median and were mostly too high, most of all in the magnets Fe and FeSn, at 1.7 and 2.6 times the measured."}, "notes": ["BoltzTraP2 interpolated the bands from 396 irreducible k-points. The sums over the Fermi surface are at 300 K, without spin–orbit coupling. The plasma frequency is Drude's, unscreened. All electrons are taken to have one mean free path λ, which isn't calculated. Correlations that make electrons heavier are left out.", "These are the figures of the magnetic order that is given, and can change much with that order."], "caution": "The crystal's structure or ground state is in some doubt; see the notes after the results.", "values": {"plasma_frequency_eV": 2.85, "rms_fermi_velocity_1e5_m_per_s": 2.51, "resistivity_times_mean_free_path_1e-16_ohm_m2": 17.1, "lowest_plasma_frequency_eV": 2.51, "highest_plasma_frequency_eV": 3.01, "resistivity_times_mean_free_path_along_best_axis_1e-16_ohm_m2": 15.2, "resistivity_times_mean_free_path_along_worst_axis_1e-16_ohm_m2": 22.5, "spin_polarisation_of_current_percent": 10}, "structure": {"cell": {"a": 4.978, "c": 24.117}, "sites": [["Ca", "3a", 0, 0, 0], ["Ca", "6c", 0, 0, 0.1404], ["Ni", "3b", 0, 0, 0.5], ["Ni", "18h", 0.166, 0.834, 0.4157], ["Cu", "6c", 0, 0, 0.3329]], "relaxed_in": "r²SCAN", "starting_structure": "a calculated one from the Open Quantum Materials Database"}, "ground_state": {"method": "r²SCAN", "program": "dft", "energy_above_hull_meV_per_atom": 0, "magnetic_order": "ferromagnetic", "kind_of_order_is_decided_in_this_method": false}, "notes_on_the_results": {"notes": ["The plasma frequency is 3.01 eV in the ab plane and 2.51 along c, with a root mean square of 2.85.", "The resistivity times λ is 15.2 × 10⁻¹⁶ Ω m² in the ab plane and 22.5 along c, with a harmonic mean of 17.1.", "The mean plasma frequency is 2.12 eV for the majority spin and 1.91 eV for the minority spin, which add in squares. In these sums the two spins have 0.23 and 0.49 states per eV and atom, with root-mean-square velocities of 3.29 and 2.04 × 10⁵ m/s. With one relaxation time, the current's spin polarisation is 10%, in favour of the majority spin.", "The remaining notes are on the crystal's structure and ground state.", "The magnetic order is undecided, since the lowest states are too close to rank with confidence. DFT often gives a metal weak moments that the real one lacks, so this one's may not be real."]}, "run_times": {"this_property": ["r²SCAN single point with band energies, 5 runs (12 atoms, 512 k-points, spin-polarised): from 21 s (bands at 58 k-points) to 56 s (bands at 396 k-points) on 16 vCPUs (AMD EPYC), summing to 3.5 min.", "BoltzTraP2, band interpolation and Boltzmann transport, 3 runs (12 atoms): from 5 s (17 bands, 58 irreducible k-points) to 6 s (18 bands, 396 irreducible k-points) on 4 vCPUs (AMD EPYC), summing to 16 s.", "Together these used 57 vCPU-minutes."]}}